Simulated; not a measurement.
{"formula": "Li2CeSnBr8", "space_group": "P-1", "property": "electric field gradients and quadrupole couplings", "method": {"name": "r²SCAN+rVV10", "program": "dft", "known_error": "In our tests on 74 crystals, 83 quadrupole couplings of various elements lay typically 10% from the measured ones, and within 25% four times in five, though small ones can be far off."}, "notes": ["The gradients are for atoms at rest. Vzz is the tensor's principal value of largest size. A coupling is the size of eQVzz/h, for the isotope's tabulated quadrupole moment Q (Stone, IAEA, INDC(NDS)-0833, 2021). A site's number counts its element's sites in the structure's order.", "Spin–orbit coupling is left out, which can move the gradients at and beside Ce and Sn. In our tests it moved some heavy elements' by next to nothing, and Bi's in Bi₂Se₃ by over half.", "The remaining notes are on the crystal's structure and ground state.", "r²SCAN leaves the 4f electron of trivalent Ce at the Fermi level, which can make an insulator a metal. A partly filled 4f shell has several states in r²SCAN, and a calculation can end in one that is up to 0.1 eV per atom above the lowest."], "caution": "Some of these results are doubtful; see the notes after them.", "structure": {"cell": {"a": 6.739, "b": 6.841, "c": 8.681, "alpha": 72.39, "beta": 89.92, "gamma": 77.88}, "sites": [["Li", "2i", 0.4558, 0.347, 0.6738], ["Ce", "1a", 0, 0, 0], ["Sn", "1b", 0, 0, 0.5], ["Br", "2i", 0.0943, 0.2639, 0.6968], ["Br", "2i", 0.1192, 0.2337, 0.1825], ["Br", "2i", 0.3856, 0.7503, 0.0428], ["Br", "2i", 0.4084, 0.7399, 0.5701]], "relaxed_in": "r²SCAN+rVV10", "starting_structure": "a calculated one from the Alexandria database"}, "values": {"sites": {"Li": {"Vzz_1e21_V_per_m2": 0.068, "asymmetry": 0.8, "isotope": "7Li", "quadrupole_coupling_size_MHz": 0.065, "highest_NQR_line_MHz": 0.036}, "Ce": {"Vzz_1e21_V_per_m2": null}, "Sn": {"Vzz_1e21_V_per_m2": -6.83, "asymmetry": 0.8}, "Br1": {"Vzz_1e21_V_per_m2": -12.1, "asymmetry": 0.66, "Vzz_axis": "at 55° to its shortest bond (to Li)", "isotope": "79Br", "quadrupole_coupling_size_MHz": 90.2, "highest_NQR_line_MHz": 48.2}, "Br2": {"Vzz_1e21_V_per_m2": -14.2, "asymmetry": 0.99, "isotope": "79Br", "quadrupole_coupling_size_MHz": 106, "highest_NQR_line_MHz": 61.2}, "Br3": {"Vzz_1e21_V_per_m2": 8.23, "asymmetry": 0.72, "Vzz_axis": "at 55° to its shortest bond (to Li)", "isotope": "79Br", "quadrupole_coupling_size_MHz": 61.4, "highest_NQR_line_MHz": 33.2}, "Br4": {"Vzz_1e21_V_per_m2": 14.4, "asymmetry": 0.15, "Vzz_axis": "at 63° to its shortest bond (to Li)", "isotope": "79Br", "quadrupole_coupling_size_MHz": 107, "highest_NQR_line_MHz": 53.8}}}, "ground_state": {"method": "r²SCAN+rVV10", "program": "dft", "energy_above_hull_meV_per_atom": 94, "magnetic_order": "none"}, "notes_on_the_results": {"notes": ["In 10²¹ V/m², Vzz comes out as +7.93 (asymmetry 0.11) at Ce. That isn't given as a value, since the f shell may be partly filled, and this calculation can't be relied on for which of its orbitals are filled.", "By Löwdin's projections, Br1's p orbital along the axis of Vzz holds 1.88 electrons, and the two across it 1.75 each on average; Br2's p orbital along the axis of Vzz holds 1.86 electrons, and the two across it 1.71 each on average; Br4's p orbital along the axis of Vzz holds 1.75 electrons, and the two across it 1.92 each on average. These counts move charge from anions to cations, so they compare only between sites with like neighbours, and to about 0.03 electron. In our tests an imbalance of under 0.2 electron followed the gradient poorly.", "Where the asymmetry is near 1, Vzz's sign and axis say little.", "The remaining notes are on the crystal's structure and ground state.", "In r²SCAN+rVV10, a gap as narrow as this crystal's is often half the real one, or less.", "Its Ce comes out tetravalent, with no moment, which is doubtful in a compound without N, O, F or Cl: in our tests Ce was trivalent in all 30 such compounds that had a gap and a measured structure, though most of their formulas ask for that. So the real crystal, if it exists, may have moments on Ce, and then a narrower gap or none, whatever the method's usual error."]}, "run_times": {"this_property": ["r²SCAN+rVV10 single point with electric field gradients (12 atoms, 120 k-points): 35 s on 16 vCPUs (Intel Xeon).", "r²SCAN+rVV10 single point (12 atoms, 120 k-points): 57 s on 16 vCPUs (Intel Xeon).", "Together these used 25 vCPU-minutes."]}}